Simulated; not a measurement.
{"material": "amorphous SiO₂/largely crystalline HfO₂ with an oxide layer of 50% La and 50% Ta", "family": "dipole layers between amorphous silica and largely crystalline hafnia", "design": {"dopant": "La", "codopant": "Ta", "share": 50}, "added_cations_1e14_per_cm2": {"La": 3.63, "Ta": 3.63}, "method": "Learned potentials made this structure. NEP89 quenched the two films, and PET-MAD relaxed them, and then, with every mass set to 25 u, melted the middle of the stack at 5000 K, held it at 3200 K for 4.5 ps, cooled it to 1400 K in 9 ps and then to 100 K, and relaxed it. r²SCAN at 500 eV (PAW, Γ point, dipole correction) then relaxed it for up to 12 steps, towards 0.12 eV/Å. Atoms tagged 0 stayed where the potentials put them, and those tagged 2 moved as one body. The undoped stacks' and crystalline oxides' values were calculated beforehand in the DFT code, with the same PAW files. A threshold shift is the vacuum step of a blank, which is the same stack with a layer of HfO₂, less this stack's.", "check_against_measurements": "This method missed its check: for six elements, differences between mean shifts were 0.32 V off, where 0.25 was allowed and predicting no change gives 0.44. That supports a large change's direction, and not its size. The other quantities are unchecked.", "limits": "There is no silicon channel, gate metal or fixed charge, and the layer was put at the interface by hand. The potentials have no explicit long-range electrostatics. PET-MAD's energies favour large dipoles more than r²SCAN's do, so it probably exaggerates differences between layers. The slab's free faces can set its gap. The melt's height is fixed by an assumed volume for each oxide, which the added thickness mostly repeats.", "note": "This is one small glass. Its step scatters from glass to glass by 0.6 to 1.2 V, depending on the layer, so only the mean of many is a prediction. A state's shares are as the DFT code divides it among the atoms, and another division would give other shares.", "zero_of_the_shifts": "The blank only adds HfO₂ to HfO₂, which should shift nothing, yet its vacuum step lies 0.26 ± 0.05 V from that of the stack with no layer, for an unknown cause. So the zero of these shifts is unsure by about that much, and those from the blank were mostly more negative than the measured ones.", "threshold_shift_of_all_cells_V": {"mean": -0.384, "standard_error": 0.066, "cells": 128, "mean_from_the_stack_with_no_layer": -0.119}, "r2SCAN": {"vacuum_step_hafnia_less_silica_eV": -1.08, "slab_gap_eV": 4.012, "highest_filled_state_shares": {"O": 0.94, "Si": 0.0, "Hf": 0.04, "La": 0.01, "Ta": 0.0}, "lowest_empty_state_shares": {"O": 0.56, "Si": 0.42, "Hf": 0.0, "La": 0.02, "Ta": 0.0}, "threshold_shift_V": -0.919, "largest_force_left_eV_per_angstrom": 0.062, "dopants": {"La": {"effective_coordination_number": 5.0, "oxygen_bond_angstrom": 2.405, "share_of_its_oxygens_on_Si": 0.35, "share_of_its_oxygens_on_Hf": 0.35}, "Ta": {"effective_coordination_number": 4.68, "oxygen_bond_angstrom": 1.918, "share_of_its_oxygens_on_Si": 0.33, "share_of_its_oxygens_on_Hf": 0.28}}, "Si_O_Si_bridges": 41, "oxygens_on_one_Si": 13, "O_O_bonds": 0}, "HSE06_on_that_structure": {"vacuum_step_hafnia_less_silica_eV": -1.204, "slab_gap_eV": 5.057}, "structure_from_the_learned_potentials": {"cell_angstrom": [10.5, 10.5, 30.0], "elements": "O O O O Si O O Si O O O Si O O Si O O Si O O O O O O O O O O Si O Si O Si O O Si O Si O O O O Si O Si O O Si O O Si Si Si O O Si O O O O O Si Si O Si Si O Si Si Si O O O O O O O O O O O Hf Hf O Hf Hf O O O O O O O O O O O O O Hf O Hf O Hf O O O Hf O O O O Hf O O O O O Hf O Hf O Hf Hf Hf Hf Hf Hf Hf Hf O O O Hf Hf O O Hf O O O Hf O Hf O La O O O O O Ta O Ta O Ta O O O O O O O La O La Ta La", "tags": "101111010100111100110011010010011000100010010101010101110000000101001001112111112221212111222121222222121211122211112212112111112122122222221112111111111111111111111111", "positions_angstrom": [[9.984, 9.345, 11.865], [8.316, 8.392, 5.666], [3.357, 0.191, 17.004], [2.52, 1.475, 14.692], [2.698, 1.538, 16.336], [8.303, 5.022, 12.553], [6.318, 6.711, 5.487], [5.807, 2.866, 13.938], [1.421, 1.264, 5.741], [3.958, 1.544, 10.304], [6.534, 1.057, 6.166], [5.37, 5.598, 6.179], [1.166, 1.548, 16.88], [5.397, 1.763, 15.087], [8.436, 9.012, 11.707], [0.369, 3.284, 12.177], [9.181, 1.003, 5.807], [1.27, 0.757, 9.038], [7.519, 10.173, 12.363], [8.993, 1.515, 11.314], [0.269, 9.429, 5.942], [5.67, 9.144, 5.974], [8.078, 7.589, 12.331], [4.003, 7.342, 9.668], [2.613, 5.385, 7.782], [6.307, 6.212, 10.968], [7.86, 4.992, 8.343], [8.038, 2.604, 7.524], [4.687, 6.338, 10.871], [3.978, 0.631, 5.942], [2.709, 4.539, 6.398], [8.954, 6.146, 10.29], [1.168, 0.717, 14.154], [3.137, 3.019, 6.695], [5.168, 0.045, 8.239], [8.206, 8.943, 8.566], [1.314, 9.981, 10.034], [0.126, 0.5, 6.324], [1.202, 4.577, 5.805], [2.591, 0.856, 8.111], [0.955, 2.008, 10.05], [9.595, 8.329, 7.987], [6.825, 8.054, 6.248], [4.097, 5.025, 9.935], [2.78, 1.459, 6.61], [4.537, 3.313, 13.08], [8.992, 4.563, 6.004], [7.86, 6.167, 11.552], [10.44, 6.802, 6.013], [6.582, 1.046, 10.349], [10.389, 5.257, 6.486], [1.036, 9.66, 11.622], [3.793, 6.082, 8.622], [1.848, 8.345, 12.044], [9.409, 3.576, 9.939], [7.475, 1.184, 11.775], [3.939, 5.173, 5.51], [8.042, 10.459, 8.0], [7.034, 8.044, 7.877], [0.086, 0.824, 7.937], [4.993, 6.322, 7.579], [9.786, 8.22, 6.372], [7.77, 4.099, 6.993], [8.06, 8.969, 10.131], [9.235, 4.966, 9.212], [5.174, 0.885, 9.634], [6.305, 4.276, 6.335], [5.329, 0.082, 6.616], [10.162, 2.583, 10.945], [7.97, 1.132, 6.888], [10.423, 5.112, 8.121], [3.977, 6.532, 12.261], [1.907, 5.161, 13.097], [10.337, 3.437, 20.77], [5.881, 6.942, 24.459], [9.993, 6.951, 20.879], [4.846, 3.416, 20.724], [7.418, 3.446, 20.454], [4.66, 8.643, 18.904], [0.705, 6.951, 14.448], [8.644, 1.69, 22.696], [1.924, 8.687, 24.085], [4.51, 10.438, 22.986], [3.259, 7.893, 14.678], [9.757, 3.44, 22.986], [6.161, 5.148, 20.344], [5.922, 5.185, 22.503], [6.04, 6.532, 16.311], [4.77, 10.448, 20.82], [7.295, 6.852, 20.664], [8.323, 6.936, 24.511], [3.071, 10.438, 24.51], [3.394, 5.189, 22.698], [10.017, 1.627, 18.961], [0.63, 6.94, 24.457], [2.529, 1.988, 19.41], [5.881, 3.438, 24.461], [0.673, 8.686, 22.5], [3.071, 3.438, 24.513], [1.923, 5.188, 24.085], [8.322, 10.437, 24.509], [7.176, 8.687, 24.086], [9.403, 10.351, 17.086], [1.924, 1.686, 24.085], [2.006, 7.019, 20.516], [0.672, 5.189, 22.499], [9.984, 10.342, 20.756], [0.88, 8.719, 20.337], [4.793, 6.92, 20.863], [3.394, 1.689, 22.697], [8.646, 8.687, 22.696], [8.643, 5.189, 22.695], [8.698, 6.906, 19.237], [7.579, 1.589, 18.611], [4.854, 5.326, 18.819], [7.273, 10.417, 20.547], [8.322, 3.44, 24.513], [5.922, 1.68, 22.503], [3.474, 6.825, 19.114], [0.671, 1.679, 22.501], [3.925, 3.438, 18.66], [4.978, 1.545, 18.735], [7.174, 1.686, 24.087], [6.102, 8.662, 20.366], [3.447, 0.008, 19.181], [0.866, 5.301, 20.411], [0.867, 1.546, 20.421], [8.933, 3.452, 19.024], [4.508, 3.439, 22.989], [6.235, 1.671, 20.331], [3.071, 6.938, 24.511], [5.922, 8.686, 22.503], [3.007, 7.092, 17.241], [9.76, 10.439, 22.984], [7.174, 5.188, 24.087], [3.394, 8.688, 22.696], [0.631, 3.44, 24.455], [4.509, 6.94, 22.986], [5.881, 10.439, 24.459], [0.63, 10.438, 24.457], [6.177, 10.22, 16.966], [8.719, 10.292, 19.018], [6.53, 4.088, 14.745], [9.76, 6.939, 22.984], [2.438, 4.786, 19.312], [2.82, 3.42, 11.79], [2.04, 10.402, 20.741], [7.52, 8.567, 18.834], [6.861, 2.185, 12.843], [10.039, 5.272, 18.94], [10.042, 8.446, 18.781], [6.335, 1.537, 16.758], [3.371, 2.912, 16.839], [9.815, 1.567, 16.427], [0.943, 9.836, 14.906], [2.293, 7.027, 13.372], [10.388, 1.708, 14.56], [8.665, 5.542, 15.828], [9.388, 3.299, 17.076], [7.913, 1.651, 15.822], [1.393, 0.484, 12.533], [7.571, 5.265, 18.529], [6.059, 3.458, 17.358], [10.036, 4.838, 13.978], [2.082, 9.013, 18.728], [4.822, 8.459, 16.339], [6.997, 5.002, 16.389], [1.094, 8.308, 16.488]]}, "structure_after_r2SCAN": {"cell_angstrom": [10.5, 10.5, 30.0], "elements": "O O O O Si O O Si O O O Si O O Si O O Si O O O O O O O O O O Si O Si O Si O O Si O Si O O O O Si O Si O O Si O O Si Si Si O O Si O O O O O Si Si O Si Si O Si Si Si O O O O O O O O O O O Hf Hf O Hf Hf O O O O O O O O O O O O O Hf O Hf O Hf O O O Hf O O O O Hf O O O O O Hf O Hf O Hf Hf Hf Hf Hf Hf Hf Hf O O O Hf Hf O O Hf O O O Hf O Hf O La O O O O O Ta O Ta O Ta O O O O O O O La O La Ta La", "tags": "101111010100111100110011010010011000100010010101010101110000000101001001112111112221212111222121222222121211122211112212112111112122122222221112111111111111111111111111", "positions_angstrom": [[10.034, 9.203, 11.795], [8.316, 8.392, 5.666], [3.743, -0.298, 16.628], [2.813, 1.082, 14.374], [3.046, 1.05, 16.035], [8.338, 4.972, 12.538], [6.318, 6.711, 5.487], [6.07, 2.647, 13.868], [1.421, 1.264, 5.741], [3.96, 1.325, 10.428], [6.534, 1.057, 6.166], [5.37, 5.598, 6.179], [1.517, 1.027, 16.572], [5.747, 1.382, 14.866], [8.472, 8.928, 11.69], [0.336, 3.117, 12.204], [9.181, 1.003, 5.807], [1.27, 0.757, 9.038], [7.61, 10.125, 12.35], [9.086, 1.355, 11.088], [0.269, 9.429, 5.942], [5.67, 9.144, 5.974], [8.041, 7.539, 12.34], [4.022, 7.316, 9.685], [2.613, 5.385, 7.782], [6.364, 6.133, 10.919], [7.86, 4.992, 8.343], [8.038, 2.604, 7.524], [4.746, 6.244, 10.819], [3.978, 0.631, 5.942], [2.709, 4.539, 6.398], [8.99, 6.144, 10.295], [1.383, 0.382, 13.917], [3.137, 3.019, 6.695], [5.168, 0.045, 8.239], [8.206, 8.943, 8.566], [1.28, 9.875, 9.879], [0.126, 0.5, 6.324], [1.202, 4.577, 5.805], [2.591, 0.856, 8.111], [1.022, 1.996, 10.046], [9.595, 8.329, 7.987], [6.825, 8.054, 6.248], [4.179, 4.981, 9.856], [2.78, 1.459, 6.61], [4.747, 3.218, 13.192], [8.992, 4.563, 6.004], [7.887, 6.116, 11.545], [10.44, 6.802, 6.013], [6.614, 0.947, 10.301], [10.389, 5.257, 6.486], [1.078, 9.432, 11.435], [3.793, 6.082, 8.622], [1.829, 8.061, 11.797], [9.44, 3.578, 9.946], [7.594, 1.08, 11.645], [3.939, 5.173, 5.51], [8.042, 10.459, 8.0], [7.034, 8.044, 7.877], [0.086, 0.824, 7.937], [4.993, 6.322, 7.579], [9.786, 8.22, 6.372], [7.77, 4.099, 6.993], [8.05, 8.922, 10.128], [9.235, 4.966, 9.212], [5.177, 0.777, 9.672], [6.305, 4.276, 6.335], [5.329, 0.082, 6.616], [10.192, 2.528, 10.89], [7.97, 1.132, 6.888], [10.423, 5.112, 8.121], [4.081, 6.452, 12.231], [2.065, 4.901, 12.998], [10.849, 2.806, 20.467], [6.389, 6.301, 24.147], [10.478, 6.329, 20.565], [5.32, 2.772, 20.423], [7.897, 2.766, 20.217], [5.003, 8.055, 18.615], [0.704, 6.666, 14.254], [9.152, 1.049, 22.385], [2.432, 8.046, 23.773], [5.018, 9.797, 22.674], [3.202, 7.638, 14.533], [10.266, 2.799, 22.674], [6.627, 4.512, 20.089], [6.43, 4.544, 22.191], [6.179, 6.018, 16.301], [5.25, 9.831, 20.514], [7.768, 6.24, 20.387], [8.831, 6.295, 24.199], [3.58, 9.797, 24.198], [3.903, 4.548, 22.386], [10.432, 1.018, 18.66], [1.139, 6.299, 24.145], [2.974, 1.377, 19.109], [6.389, 2.797, 24.149], [1.182, 8.045, 22.188], [3.58, 2.797, 24.201], [2.431, 4.547, 23.773], [8.831, 9.796, 24.197], [7.684, 8.046, 23.774], [9.817, 9.757, 16.803], [2.432, 1.045, 23.773], [2.468, 6.456, 20.083], [1.18, 4.548, 22.187], [10.454, 9.725, 20.444], [1.342, 8.144, 20.021], [5.268, 6.281, 20.547], [3.903, 1.048, 22.385], [9.154, 8.046, 22.384], [9.151, 4.548, 22.383], [9.147, 6.28, 18.95], [7.984, 0.939, 18.29], [5.347, 4.685, 18.524], [7.74, 9.779, 20.254], [8.83, 2.798, 24.201], [6.43, 1.039, 22.191], [3.96, 6.144, 18.76], [1.179, 1.038, 22.189], [4.407, 2.808, 18.353], [5.405, 0.892, 18.423], [7.682, 1.045, 23.775], [6.525, 8.034, 20.042], [3.872, -0.571, 18.886], [1.344, 4.697, 20.09], [1.332, 0.905, 20.106], [9.385, 2.821, 18.802], [5.017, 2.798, 22.677], [6.688, 1.02, 20.028], [3.58, 6.296, 24.199], [6.431, 8.045, 22.191], [3.27, 6.623, 17.029], [10.268, 9.798, 22.672], [7.683, 4.547, 23.775], [3.903, 8.047, 22.384], [1.14, 2.799, 24.143], [5.018, 6.299, 22.674], [6.39, 9.798, 24.147], [1.139, 9.797, 24.145], [6.494, 9.635, 16.586], [9.15, 9.643, 18.727], [6.955, 3.723, 14.722], [10.268, 6.298, 22.672], [2.926, 4.172, 19.023], [2.877, 2.923, 12.106], [2.545, 9.78, 20.522], [7.925, 7.935, 18.529], [7.068, 2.172, 12.652], [10.477, 4.633, 18.659], [10.438, 7.83, 18.497], [6.713, 0.944, 16.485], [3.71, 2.418, 16.556], [10.136, 1.038, 16.176], [1.07, 9.499, 14.585], [2.308, 6.78, 13.174], [10.682, 1.422, 14.344], [8.891, 5.297, 15.994], [9.656, 2.755, 16.812], [8.28, 1.005, 15.513], [1.578, 0.249, 12.294], [7.97, 4.595, 18.401], [6.385, 2.843, 17.197], [10.042, 4.604, 13.968], [2.3, 8.76, 18.343], [5.029, 7.971, 15.976], [7.241, 4.566, 16.423], [1.277, 7.998, 16.258]]}, "run_times": ["melt and quench of 2 cells with the learned potential PET-MAD, 64 runs (168 atoms): 2,310 to 6,753 s each on 4 vCPUs (AMD EPYC, Intel Xeon).", "r²SCAN relaxation, 128 runs (168 atoms): 128 to 709 s each on 16 vCPUs (AMD EPYC, Intel Xeon).", "HSE06 single point, 4 runs (168 atoms): 451 to 754 s each on 16 vCPUs (AMD EPYC)."]}